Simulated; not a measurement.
{"formula": "Ba8P5", "space_group": "C2/m", "property": "electric field gradients and quadrupole couplings", "method": {"name": "r²SCAN+rVV10", "program": "dft", "known_error": "In our tests on 74 crystals, none a known magnet or with a U, 83 quadrupole couplings lay typically 10% from the measured ones, but small ones can be far off, and in four salts with nearly degenerate d orbitals Fe's Mössbauer splittings were mostly 1.6 to 3 times too large."}, "notes": ["The gradients are for atoms at rest. Vzz is the tensor's principal value of largest size. A coupling is the size of eQVzz/h, for the isotope's tabulated quadrupole moment Q (Stone, IAEA, INDC(NDS)-0833, 2021). A site's number counts its element's sites in the structure's order.", "The gradients are those of the magnetic state, whose order, uneven filling of the orbitals or slight distortion can give a site a gradient or an asymmetry that the structure's symmetry forbids. Where it makes a site's atoms differ, the largest is given. An NQR line leaves out the hyperfine field of that order, which would split it."], "caution": "Some of these results are doubtful; see the notes after them.", "structure": {"cell": {"a": 15.108, "b": 9.333, "c": 10.715, "beta": 131.1}, "sites": [["Ba", "4i", 0.004, 0, 0.6996], ["Ba", "4i", 0.4637, 0, 0.6657], ["Ba", "8j", 0.2224, 0.2186, 0.1684], ["P", "2a", 0, 0, 0], ["P", "4h", 0, 0.2631, 0.5], ["P", "4i", 0.2856, 0, -0.0006]], "relaxed_in": "r²SCAN+rVV10", "starting_structure": "a calculated one from the Alexandria database"}, "values": {"sites": {"Ba1": {"Vzz_1e21_V_per_m2": -10.5, "asymmetry": 0.28, "Vzz_axis": "towards a neighbouring P", "isotope": "137Ba", "quadrupole_coupling_size_MHz": 59.7, "highest_NQR_line_MHz": 30.2}, "Ba2": {"Vzz_1e21_V_per_m2": 6.04, "asymmetry": 0.46, "Vzz_axis": "along a", "isotope": "137Ba", "quadrupole_coupling_size_MHz": 34.4, "highest_NQR_line_MHz": 17.8}, "Ba3": {"Vzz_1e21_V_per_m2": -12.8, "asymmetry": 0.4, "Vzz_axis": "towards a neighbouring P", "isotope": "137Ba", "quadrupole_coupling_size_MHz": 73.3, "highest_NQR_line_MHz": 37.6}, "P1": {"Vzz_1e21_V_per_m2": -3.25, "asymmetry": 0.15}, "P2": {"Vzz_1e21_V_per_m2": 2.08, "asymmetry": 0.28}, "P3": {"Vzz_1e21_V_per_m2": 1.33, "asymmetry": 0.53}}}, "ground_state": {"method": "r²SCAN+rVV10", "program": "dft", "energy_above_hull_meV_per_atom": 98, "magnetic_order": "ferromagnetic", "kind_of_order_is_decided_in_this_method": false}, "notes_on_the_results": {"notes": ["At P1, P2 and P3, a coarser mesh of k-points may change the gradient by up to a quarter, or by 0.04 × 10²¹ V/m² where it is small.", "The remaining notes are on the crystal's structure and ground state.", "The magnetic order is undecided, since a rougher run with opposed spins, which are slight within the atomic spheres, ended near or below parallel spins and wasn't followed up. DFT often gives a metal weak moments that the real one lacks, so this one's may not be real."]}, "run_times": {"this_property": ["r²SCAN+rVV10 single point with electric field gradients, 2 runs (13 atoms, spin-polarised): 64 s (180 k-points) and 83 s (7×7×7 k-mesh) on 16 vCPUs (AMD EPYC)."]}}